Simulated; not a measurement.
{"formula": "Na2BeSnF6", "space_group": "P1", "property": "effective masses", "method": {"name": "r²SCAN without spin–orbit coupling or phonons, as the bare bands' conductivity masses, averaged over each edge's carriers at 300 K", "program": "The DFT code and BoltzTraP2 26.3.1", "known_error": "In our tests against HSE06 with spin–orbit coupling, r²SCAN's mean masses were 8% off for the electrons of 12 semiconductors and 13% off for the holes of nine, which were mostly too light."}, "notes": ["A carrier's mass is the harmonic mean over directions.", "The distance to the next band is the least at one k-point, among the states within 0.1 eV of the edge.", "Spin–orbit coupling on its heavy atoms can change the masses markedly.", "Coordinates of k are in the reciprocal axes of the conventional cell.", "The remaining notes are on the crystal's structure and ground state.", "The gap of a halide in r²SCAN is typically 25 to 35% too narrow, by our tests."], "values": {"electron_mass_mₑ": 1.0, "electron_masses_by_direction_mₑ": {"at 16° from the normal to the ac plane": 0.74, "at 19° from c": 1.1, "at 12° from a": 1.5}, "electron_density_of_states_mass_mₑ": 1.2, "effective_density_of_conduction_states_at_300_K_per_cm3": 3.5e+19, "conduction_bottom_at": "zone-boundary point k = (0, 0.5, 0)", "distance_to_the_next_conduction_band_eV": 0.83, "hole_mass_mₑ": 2.6, "hole_masses_by_direction_mₑ": {"along a": 1.2, "at 12° from the normal to the ac plane": 4.1, "at 20° from [01−1]": 14}, "hole_density_of_states_mass_mₑ": 4.0, "effective_density_of_valence_states_at_300_K_per_cm3": 2e+20, "valence_top_at": "zone-boundary point k = (0.5, 0.5, −0.5)", "distance_to_the_next_valence_band_eV": 2.53}, "structure": {"cell": {"a": 5.002, "b": 5.952, "c": 5.976, "alpha": 111.74, "beta": 112.7, "gamma": 102.18}, "sites": [["Na", "1a", 0, 0, 0], ["Na", "1a", 0.1722, 0.6499, 0.4528], ["Be", "1a", 0.6286, 0.9771, 0.2439], ["Sn", "1a", 0.4973, 0.3481, 0.8115], ["F", "1a", 0.379, 0.8885, 0.9385], ["F", "1a", 0.4547, 1.0014, 0.4131], ["F", "1a", 0.6195, 0.584, 0.6573], ["F", "1a", 0.765, 0.7591, 0.2305], ["F", "1a", 0.9118, 0.232, 0.3588], ["F", "1a", 0.9569, 0.3721, 0.981]], "relaxed_in": "r²SCAN", "starting_structure": "a calculated one from the Alexandria database"}, "ground_state": {"method": "r²SCAN", "program": "dft", "energy_above_hull_meV_per_atom": 49, "magnetic_order": "none"}, "run_times": {"this_property": ["r²SCAN single point with band energies, 5 runs (10 atoms, 80 k-points): from 7 s (bands at 262 k-points) to 19 s (bands at 320 k-points) on 16 vCPUs (Intel Xeon), summing to 53 s.", "BoltzTraP2, band interpolation and Boltzmann transport (10 atoms, 2 bands, 709 irreducible k-points): 11 s on 4 vCPUs (AMD EPYC).", "Together these used 15 vCPU-minutes."]}}